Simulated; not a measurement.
{"formula": "Y2Ge2O7", "space_group": "Fd-3m", "property": "point defect", "of": {"defect": "Al on Ge's site"}, "method": {"name": "r²SCAN supercell at one k-point, searched from several starting structures in PBEsol, relaxed in VASP, given its energies by single points in our DFT code, corrected for its size, and set against HSE06's band edges", "program": "VASP 6.6.1 for the supercells' structures, with our DFT code for their energies, our DFT code for the band edges and the permittivity, and pydefect 0.10.1 for the correction", "known_error": "Twenty-four acceptors' levels were 0.26 eV from measured ones on average, and mostly too deep, and localised holes were up to 0.8 eV too deep; formation energies were 0.5 eV off for Schottky and Frenkel pairs, nearly all in halides, and a like calculation of neutral oxygen vacancies was 0.8 eV off. All those tests but the oxygen vacancies' had VASP's energies for the supercells, and not our DFT code's. The cells weren't relaxed again in our DFT code, which would usually change the energies only slightly. A capture's relaxation and emission peak are more sensitive to that."}, "notes": ["The remaining notes are on the crystal's structure and ground state.", "The gap in r²SCAN is typically 20 to 30% too narrow, by our tests."], "caution": "Some of these results are doubtful; see the notes after them.", "values": {"host_band_gap_eV": 5.19, "stable_charges": [1, 0, -1], "further_charges_may_be_stable": true, "transition_levels": [{"charges": "+1/0", "above_valence_band_eV": null, "below_conduction_band_eV": null}, {"charges": "0/-1", "above_valence_band_eV": 0.97, "below_conduction_band_eV": 4.22, "kind": "hole localised at the defect"}], "formation_energy_with_fermi_level_at_valence_band_top_eV": {"+1": null, "0": 1.76, "-1": 2.73}, "formation_energy_with_fermi_level_in_mid_gap_eV": 0.14, "growth_for_these_energies": {"favours_the_defect": "most", "chemical_potentials_from_elements_at_0_K_eV": {"Al": -6.83, "Ge": -3.79}, "in_equilibrium_with": ["O₂ gas at 1000 K and 1 bar", "solid Y₂GeO₅ from the Materials Project", "solid Y₃Al₅O₁₂ from the Materials Project"]}, "unpaired_electrons": {"+1": null, "0": 1, "-1": 0}, "capture_of_a_carrier": {"charge_before": 0, "captures": "electron", "zero_phonon_line_eV": 4.22, "relaxation_energy_eV": 1.16, "mean_phonon_energy_meV": 58, "huang_rhys_factor": 19.9, "classical_barrier_to_nonradiative_capture_eV": 2.02, "emission_peak_if_radiative_eV": 3.06, "emission_width_at_300_K_eV": 0.68}}, "structure": {"origin_choice": 2, "cell": {"a": 9.915}, "sites": [["Y", "16c", 0, 0, 0], ["Ge", "16d", 0.5, 0.5, 0.5], ["O", "8a", 0.125, 0.125, 0.125], ["O", "48f", 0.4236, 0.125, 0.125]], "relaxed_in": "r²SCAN", "starting_structure": "a calculated one from the Materials Project"}, "ground_state": {"method": "r²SCAN", "program": "our DFT code", "energy_above_hull_meV_per_atom": 0, "magnetic_order": "none"}, "notes_on_the_results": {"notes": ["Charges from +3 to −1 were calculated, in a supercell of 88 atoms whose images lie 9.9 Å apart. There, at one mean-value k-point, away from Γ, VASP relaxed 14 defect structures with PBEsol, and then, with r²SCAN, the best at each charge that the defect held. A relaxation stops, often at its first step in the second functional, once it is predicted to gain under 4 meV more in the first or 8 meV in the second, and that gain is counted. One that runs out of steps may have up to 50 meV left. The size correction (after Kumagai and Oba) uses a static permittivity of 16.7.", "Aligned by the mean electrostatic potential, HSE06's valence-band top lies 0.81 eV below r²SCAN's, and its conduction-band bottom 0.31 eV above r²SCAN's, whose gap is 4.07 eV with the supercell's settings. Unless it is said below, a deep level stays put while those edges move, so its depth changes by that edge's shift.", "The formation energies and levels are from single points in our DFT code with r²SCAN, at the same k-point, on the structures that VASP relaxed: the perfect cell's and the defect's at charges of +3, +2, +1, 0 and −1, and also as the trapped hole distorts it. The elements' energies are our DFT code's too, as the chemical potentials are. The structures, the spins, the orbitals that decide which states count and the relaxation that follows a capture are VASP's. So are r²SCAN's own gap and band edges above, and the energy by which the perfect crystal traps a carrier, which therefore compares only roughly with the energies here.", "The level (+1/0) isn't settled, since if the localised hole comes out too deep, it comes out too near the valence band. At the level (0/−1) the hole is localised on a single O (one with 1 Al, 1 Ge and 2 Y neighbours). Its energy is taken from the orbital that it empties, in the distorted cell with that orbital filled, since r²SCAN would spread it out, and moves with the valence-band top from r²SCAN to HSE06.", "At a charge of −1, it has 6 O at 1.92 Å, where Ge had 6 O at 1.91 Å. At a charge of +1, it has 6 O at 1.80 to 1.93 Å, where Ge had 6 O at 1.91 Å, and two O have formed a bond of 1.56 Å. At a charge of 0 the defect has the localised hole. 66% of its orbital is on one O. The O's bond to Ge, of 1.88 Å, lengthens by 0.05 Å, its bond to Al, of 1.92 Å, lengthens by 0.02 Å, and its 2 bonds to Y, of 2.41 Å, lengthen by between 0.21 and 0.29 Å.", "At a charge of 0 the defect can capture an electron from the conduction-band bottom, which frees 4.22 eV. The atoms then move, by 2.6 amu^½ Å in mass-weighted distance, and give 1.16 eV to phonons, so the emission peaks at 3.06 eV. Of that relaxation, 0.37 eV is the correction for the cell's size, mostly for the ions' polarisation beyond it. The motion and its forces are only those within the cell. By the forces that set off that motion, the phonons' mean energy is 58 meV, and so the Huang–Rhys factor is 20. That makes the band 0.61 eV wide at half its height in the cold, and 0.68 eV at 300 K. The two states' parabolas cross 2.0 eV up, which is the classical barrier to capture without light. Any error in HSE06's gap passes into these energies. Stiff modes rule the phonons' mean energy, so the Huang–Rhys factor is a lower bound. In our tests in GaN, this method's emission peaks were 0.15 to 0.9 eV too low.", "A state at a charge of +2 isn't counted, since this method can't put a further, loosely held hole on the same footing as the trapped first one.", "By this method a hole also traps itself in the perfect crystal, by 0.53 eV, so no more than the rest of its depth binds it to the defect.", "O₂ is taken as no richer than at 1000 K and 1 bar, and all else is at 0 K. With the Fermi level less than 2.45 eV below the conduction-band bottom its energy is below zero, so it would form until it had pushed the Fermi level back.", "The charge 0 is stable by only 0.16 eV, which is within this method's error, so it may not be stable at all. This Al has no valence electron left to give once the defect's charge is −1, so at +1 the further holes are on the host's atoms. Only the nearest neighbours are listed, so longer bonds may be left out. HSE06 often makes so wide a gap too narrow, by a few tenths of an eV or, in the widest, by over 2 eV, so levels may lie further from one edge or both than is given, and one just inside the true gap may be missed. The edges' error also passes into the formation energies of charged states, and of those with a shallow or localised carrier.", "With two or more holes, this defect may have a lower structure than the search found, since two O atoms can then bond, and not every pair was tried. So the values that this is likeliest to change aren't given, and the others are for the structures that were found."]}, "run_times": {"this_property": ["Our DFT code, r²SCAN single point, 8 runs: from 6 s (22 atoms, 4×4×4 k-mesh) to 1.8 min (88 atoms, 1 k-point, spin-polarised) on 4 vCPUs (Intel Xeon), summing to 8.7 min.", "Our DFT code, HSE06 single point with band energies, 2 runs (22 atoms, 3×3×3 k-mesh, bands at 1 k-point): 18 to 24 s each on 16 vCPUs (AMD EPYC).", "Our DFT code, r²SCAN single point with band energies, 2 runs (22 atoms, 4×4×4 k-mesh): 7 s (bands at 4 k-points) and 21 s (bands at 14 k-points) on 4 vCPUs (Intel Xeon).", "Our DFT code, r²SCAN DFPT Γ-point phonons, permittivity and Born charges with their ground state (22 atoms, 4×4×4 k-mesh, further k-points of its own for the field's response): 7.3 min on 4 vCPUs (AMD EPYC 7R43).", "pydefect, finite-size charge corrections, 20 runs: 2 to 8 s each on 4 vCPUs, summing to 65 s.", "Its runs, timed or not, include those on the perfect crystal, and any on an element, but not those behind its hull of competing phases."]}}